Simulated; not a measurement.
{"series": "Responses to fields and strains: HfO2 with n Sr on cation sites and n Mo on cation sites, in a cell of 32 formula units, stress-free", "what_changes": "the number n", "about": "These values are gathered from the members' own records, and the series may have further members that aren't given here. A pair of members is compared in the methods that have both. The methods disagree on it if two put it in opposite orders, each by more than any stated margin, and it's otherwise too close to tell if one is within that margin. Signs are counted likewise. A percentage is null where the mean size is within the margin. Agreement between methods doesn't show that they're right.", "quantities": [{"quantity": "the polar phase's mean static permittivity", "methods_and_checks": ["DFT, for one domain at 0 K, from structures that the learned potential PET-MAD proposed. Each functional has its own relaxations. Against measurements, the static permittivity of stress-free cells in r²SCAN+rVV10 had errors of −31 to +145% (8 values) in HfO2 and its alloys and −11 to +27% (6 values) in ZrO2 and its alloys."], "members": [{"member": "n = 0 (Hf32O64)", "r²SCAN+rVV10": 20.9, "r²SCAN": 21.6, "PBEsol": 22.3, "LDA": 21.1, "HSE06": 20.8}, {"member": "n = 1 (Hf30SrMoO64)", "r²SCAN+rVV10": 22.6, "r²SCAN": 23.7, "PBEsol": 24.1, "LDA": 22.5, "HSE06": 23.3}, {"member": "n = 2 (Hf28Sr2Mo2O64)", "r²SCAN+rVV10": 24.8, "r²SCAN": 26.2, "PBEsol": 26.3, "LDA": 24.3, "HSE06": 26.5}], "agreement": {"margin": 0.2, "all methods": {"on_each_member's_sign": {"agree": 3, "disagree": 0}, "on_each_pair's_order": {"agree": 3, "disagree": 0}}, "r²SCAN against r²SCAN+rVV10": {"on_each_member's_sign": {"agree": 3, "disagree": 0}, "on_each_pair's_order": {"agree": 3, "disagree": 0}, "mean_difference": 1.07, "mean_absolute_difference_as_percent_of_the_mean_size": 4.7, "mean_absolute_difference_in_changes_between_members_as_percent_of_their_mean_size": 17.9}, "PBEsol against r²SCAN+rVV10": {"on_each_member's_sign": {"agree": 3, "disagree": 0}, "on_each_pair's_order": {"agree": 3, "disagree": 0}, "mean_difference": 1.47, "mean_absolute_difference_as_percent_of_the_mean_size": 6.4, "mean_absolute_difference_in_changes_between_members_as_percent_of_their_mean_size": 2.6}, "LDA against r²SCAN+rVV10": {"on_each_member's_sign": {"agree": 3, "disagree": 0}, "on_each_pair's_order": {"agree": 3, "disagree": 0}, "mean_difference": -0.133, "mean_absolute_difference_as_percent_of_the_mean_size": 1.2, "mean_absolute_difference_in_changes_between_members_as_percent_of_their_mean_size": 17.9}, "HSE06 against r²SCAN+rVV10": {"on_each_member's_sign": {"agree": 3, "disagree": 0}, "on_each_pair's_order": {"agree": 3, "disagree": 0}, "mean_difference": 0.767, "mean_absolute_difference_as_percent_of_the_mean_size": 3.7, "mean_absolute_difference_in_changes_between_members_as_percent_of_their_mean_size": 46.2}}}, {"quantity": "the polar phase's e33, in C/m²", "methods_and_checks": ["DFT, for one domain at 0 K, from structures that the learned potential PET-MAD proposed. Each functional has its own relaxations. Signs are for an axis along the polarisation, as counted from the fluorite structure. This quantity wasn't checked against measurements in HfO2 or ZrO2."], "members": [{"member": "n = 0 (Hf32O64)", "r²SCAN+rVV10": -1.4, "r²SCAN": -1.27, "PBEsol": -1.34, "LDA": -1.47, "HSE06": -1.3}, {"member": "n = 1 (Hf30SrMoO64)", "r²SCAN+rVV10": -1.54, "r²SCAN": -1.53, "PBEsol": -1.46, "LDA": -1.54, "HSE06": -1.75}, {"member": "n = 2 (Hf28Sr2Mo2O64)", "r²SCAN+rVV10": -1.82, "r²SCAN": -1.9, "PBEsol": -1.69, "LDA": -1.71, "HSE06": -2.26}], "agreement": {"margin": 0.015, "all methods": {"on_each_member's_sign": {"agree": 3, "disagree": 0}, "on_each_pair's_order": {"agree": 3, "disagree": 0}}, "r²SCAN against r²SCAN+rVV10": {"on_each_member's_sign": {"agree": 3, "disagree": 0}, "on_each_pair's_order": {"agree": 3, "disagree": 0}, "mean_difference": 0.02, "mean_absolute_difference_as_percent_of_the_mean_size": 4.6, "mean_absolute_difference_in_changes_between_members_as_percent_of_their_mean_size": 50.0}, "PBEsol against r²SCAN+rVV10": {"on_each_member's_sign": {"agree": 3, "disagree": 0}, "on_each_pair's_order": {"agree": 3, "disagree": 0}, "mean_difference": 0.09, "mean_absolute_difference_as_percent_of_the_mean_size": 5.7, "mean_absolute_difference_in_changes_between_members_as_percent_of_their_mean_size": 16.7}, "LDA against r²SCAN+rVV10": {"on_each_member's_sign": {"agree": 3, "disagree": 0}, "on_each_pair's_order": {"agree": 3, "disagree": 0}, "mean_difference": 0.0133, "mean_absolute_difference_as_percent_of_the_mean_size": 3.8, "mean_absolute_difference_in_changes_between_members_as_percent_of_their_mean_size": 42.9}, "HSE06 against r²SCAN+rVV10": {"on_each_member's_sign": {"agree": 3, "disagree": 0}, "on_each_pair's_order": {"agree": 3, "disagree": 0}, "mean_difference": -0.183, "mean_absolute_difference_as_percent_of_the_mean_size": 15.8, "mean_absolute_difference_in_changes_between_members_as_percent_of_their_mean_size": 128.6}}}, {"quantity": "the polar phase's d33 with its plane clamped, in pm/V", "methods_and_checks": ["DFT, for one domain at 0 K, from structures that the learned potential PET-MAD proposed. Each functional has its own relaxations. Signs are for an axis along the polarisation, as counted from the fluorite structure. This quantity wasn't checked against measurements in HfO2 or ZrO2."], "members": [{"member": "n = 0 (Hf32O64)", "r²SCAN+rVV10": -3.42, "r²SCAN": -3.1, "PBEsol": -3.42, "LDA": -3.64, "HSE06": -3.11}, {"member": "n = 1 (Hf30SrMoO64)", "r²SCAN+rVV10": -4.09, "r²SCAN": -4.06, "PBEsol": -4.03, "LDA": -4.12, "HSE06": -4.65}, {"member": "n = 2 (Hf28Sr2Mo2O64)", "note": "Its own record lists a doubt. The polar phase's softest strain has a modulus of 78 GPa in r²SCAN+rVV10, 66 GPa in r²SCAN, 72 GPa in PBEsol, 82 GPa in LDA and 42 GPa in HSE06, so the constants d that involve it are uncertain.", "r²SCAN+rVV10": -5.11, "r²SCAN": -5.36, "PBEsol": -4.92, "LDA": -4.81, "HSE06": -6.61}], "agreement": {"margin": 0.05, "all methods": {"on_each_member's_sign": {"agree": 3, "disagree": 0}, "on_each_pair's_order": {"agree": 3, "disagree": 0}}, "r²SCAN against r²SCAN+rVV10": {"on_each_member's_sign": {"agree": 3, "disagree": 0}, "on_each_pair's_order": {"agree": 3, "disagree": 0}, "mean_difference": 0.0333, "mean_absolute_difference_as_percent_of_the_mean_size": 4.8, "mean_absolute_difference_in_changes_between_members_as_percent_of_their_mean_size": 33.7}, "PBEsol against r²SCAN+rVV10": {"on_each_member's_sign": {"agree": 3, "disagree": 0}, "on_each_pair's_order": {"agree": 3, "disagree": 0}, "mean_difference": 0.0833, "mean_absolute_difference_as_percent_of_the_mean_size": 2.0, "mean_absolute_difference_in_changes_between_members_as_percent_of_their_mean_size": 11.2}, "LDA against r²SCAN+rVV10": {"on_each_member's_sign": {"agree": 3, "disagree": 0}, "on_each_pair's_order": {"agree": 3, "disagree": 0}, "mean_difference": 0.0167, "mean_absolute_difference_as_percent_of_the_mean_size": 4.4, "mean_absolute_difference_in_changes_between_members_as_percent_of_their_mean_size": 30.8}, "HSE06 against r²SCAN+rVV10": {"on_each_member's_sign": {"agree": 3, "disagree": 0}, "on_each_pair's_order": {"agree": 3, "disagree": 0}, "mean_difference": -0.583, "mean_absolute_difference_as_percent_of_the_mean_size": 18.8, "mean_absolute_difference_in_changes_between_members_as_percent_of_their_mean_size": 107.1}}}, {"quantity": "the tetragonal phase's mean static permittivity", "methods_and_checks": ["DFT, for one domain at 0 K, from structures that the learned potential PET-MAD proposed. Each functional has its own relaxations. Against measurements, the static permittivity of stress-free cells in r²SCAN+rVV10 had errors of −31 to +145% (8 values) in HfO2 and its alloys and −11 to +27% (6 values) in ZrO2 and its alloys."], "members": [{"member": "n = 0 (Hf32O64)", "r²SCAN+rVV10": 79.6, "r²SCAN": 122.1, "PBEsol": 85.4, "LDA": 56.2, "HSE06": 81.3}, {"member": "n = 1 (Hf30SrMoO64)", "note": "In r²SCAN+rVV10 and PBEsol the tetragonal cell has distorted with the cell's own period, and only 57 to 60% of the Hf and Zr that could have eight bonds keep them. That can halve its permittivity. The other methods are in a less distorted form. In r²SCAN+rVV10 the tetragonal cell would deform if it were wholly free, so its permittivity is only that of a held cell. The other methods weren't tested for that. The tetragonal phase's ions don't respond linearly to fields of ±1 MV/cm in r²SCAN+rVV10, so its linear values may hold only for much smaller ones.", "LDA": 47.5}, {"member": "n = 2 (Hf28Sr2Mo2O64)", "note": "In every method the tetragonal cell has distorted with the cell's own period, and only 46 to 50% of the Hf and Zr that could have eight bonds keep them. That can halve its permittivity.", "r²SCAN+rVV10": 30.3, "r²SCAN": 31.7, "PBEsol": 33.6, "LDA": 30.9, "HSE06": 30.8}]}, {"quantity": "the monoclinic phase's mean static permittivity", "methods_and_checks": ["DFT, for one domain at 0 K, from structures that the learned potential PET-MAD proposed. Each functional has its own relaxations. Against measurements, the static permittivity of stress-free cells in r²SCAN+rVV10 had errors of −31 to +145% (8 values) in HfO2 and its alloys and −11 to +27% (6 values) in ZrO2 and its alloys."], "members": [{"member": "n = 0 (Hf32O64)", "r²SCAN+rVV10": 17.3, "r²SCAN": 17.6, "PBEsol": 18.2, "LDA": 17.5, "HSE06": 17.0}, {"member": "n = 1 (Hf30SrMoO64)", "r²SCAN+rVV10": 18.4, "r²SCAN": 18.8, "PBEsol": 19.4, "LDA": 18.5, "HSE06": 18.2}, {"member": "n = 2 (Hf28Sr2Mo2O64)", "r²SCAN+rVV10": 19.9, "r²SCAN": 20.8, "PBEsol": 21.0, "LDA": 19.7, "HSE06": 20.9}], "agreement": {"margin": 0.2, "all methods": {"on_each_member's_sign": {"agree": 3, "disagree": 0}, "on_each_pair's_order": {"agree": 3, "disagree": 0}}, "r²SCAN against r²SCAN+rVV10": {"on_each_member's_sign": {"agree": 3, "disagree": 0}, "on_each_pair's_order": {"agree": 3, "disagree": 0}, "mean_difference": 0.533, "mean_absolute_difference_as_percent_of_the_mean_size": 2.9, "mean_absolute_difference_in_changes_between_members_as_percent_of_their_mean_size": 23.1}, "PBEsol against r²SCAN+rVV10": {"on_each_member's_sign": {"agree": 3, "disagree": 0}, "on_each_pair's_order": {"agree": 3, "disagree": 0}, "mean_difference": 1.0, "mean_absolute_difference_as_percent_of_the_mean_size": 5.4, "mean_absolute_difference_in_changes_between_members_as_percent_of_their_mean_size": 7.7}, "LDA against r²SCAN+rVV10": {"on_each_member's_sign": {"agree": 3, "disagree": 0}, "on_each_pair's_order": {"agree": 3, "disagree": 0}, "mean_difference": 0.0333, "mean_absolute_difference_as_percent_of_the_mean_size": 0.9, "mean_absolute_difference_in_changes_between_members_as_percent_of_their_mean_size": 15.4}, "HSE06 against r²SCAN+rVV10": {"on_each_member's_sign": {"agree": 3, "disagree": 0}, "on_each_pair's_order": {"agree": 3, "disagree": 0}, "mean_difference": 0.167, "mean_absolute_difference_as_percent_of_the_mean_size": 2.7, "mean_absolute_difference_in_changes_between_members_as_percent_of_their_mean_size": 50.0}}}]}